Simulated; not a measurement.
{"formula": "MgMo2O7", "space_group": "P2_1", "property": "band gap under pressure", "method": {"name": "r²SCAN, from cells of slightly less and more volume with the shape and atoms relaxed, at 0 K", "program": "dft", "known_error": "In our tests of r²SCAN on nine mostly stiff crystals without moments, the gap's dE/d ln V was on average 1.0 eV from the measured one and its dE/dP 7 meV per GPa, though a soft crystal's error per GPa can be many times that."}, "notes": ["The remaining notes are on the crystal's structure and ground state.", "In a wide-gap oxide of Ti, V, Nb, Ta, Mo or W, the gap in r²SCAN is typically 0 to 15% below the measured edge of absorption, by our tests."], "caution": "Some of these results are doubtful; see the notes after them.", "values": {"gap_slope_with_pressure_meV_per_GPa": null, "gap_slope_with_log_volume_eV": null, "least_direct_gap_slope_with_log_volume_eV": null, "hydrostatic_bulk_modulus_GPa": null}, "structure": {"cell": {"a": 6.824, "b": 6.564, "c": 7.281, "beta": 102.82}, "sites": [["Mg", "2a", 0.03, 0, 0.1012], ["Mo", "2a", 0.0915, 0.4927, 0.3444], ["Mo", "2a", 0.4431, 0.4013, 0.7664], ["O", "2a", 0.0199, 0.3087, 0.1625], ["O", "2a", 0.0788, 0.7163, 0.2144], ["O", "2a", 0.0777, 1.0094, 0.5148], ["O", "2a", 0.2562, 0.4794, 0.8806], ["O", "2a", 0.3286, 0.0278, 0.1458], ["O", "2a", 0.342, 0.454, 0.5043], ["O", "2a", 0.4769, 0.1467, 0.7914]], "relaxed_in": "r²SCAN", "starting_structure": "a calculated one from the Alexandria database"}, "ground_state": {"method": "r²SCAN", "program": "dft", "energy_above_hull_meV_per_atom": 100, "band_gap_eV": 4.03, "magnetic_order": "none"}, "notes_on_the_results": {"notes": ["Under pressure the cell's shape doesn't follow smoothly, so the numbers that follow may be far off, and don't count as results. With 2% less and more volume (steps of 0.02 in ln V), and the shape and atoms relaxed, the pressure changes by +0.36 and −0.56 GPa, which is a bulk modulus of 22.9 GPa. Each 1% of volume changes a by 0.10%, b by −0.01% and c by 1.14%, and the angles too. The r²SCAN gap changes by −27 meV when squeezed and by +13 meV when stretched. Those make no single slope. The squeezed side alone gives a dE/d ln V of 1.35 eV and the stretched side 0.67, and neither counts as a result. The least direct gap changes by −25 meV when squeezed and by +12 meV when stretched. Those make no single slope. The squeezed side alone gives a dE/d ln V of 1.23 eV and the stretched side 0.62, and neither counts as a result.", "A small strain leads to a lower energy, so the structure may be unstable, and these results are for it with its symmetry kept.", "The remaining notes are on the crystal's structure and ground state.", "The crystal's relaxation moved far from the starting structure.", "Another structure of this formula, a measured one (COD 2106441) in space group P2_1/c, lies 94 meV per atom below the crystal."]}, "run_times": {"this_property": ["r²SCAN relaxation in a fixed cell, 9 runs (20 atoms, 120 k-points): from 44 s (6 steps) to 76 s (7 steps) on 16 vCPUs (AMD EPYC), summing to 8.3 min.", "r²SCAN single point with band energies, 3 runs (20 atoms): from 15 s (36 k-points, bands at 28 k-points) to 15 s (30 k-points, bands at 51 k-points) on 16 vCPUs (AMD EPYC), summing to 45 s.", "Together these used 2.4 vCPU-hours."]}}